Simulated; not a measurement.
{"formula": "Hf2MnGa6", "space_group": "C2/m", "property": "electric field gradients and quadrupole couplings", "method": {"name": "r²SCAN", "program": "dft", "known_error": "In our tests on 74 crystals, none a known magnet or with a U, 83 quadrupole couplings lay typically 10% from the measured ones, but small ones can be far off, and in four salts with nearly degenerate d orbitals Fe's Mössbauer splittings were mostly 1.6 to 3 times too large."}, "notes": ["The gradients are for atoms at rest. Vzz is the tensor's principal value of largest size. A coupling is the size of eQVzz/h, for the isotope's tabulated quadrupole moment Q (Stone, IAEA, INDC(NDS)-0833, 2021). A site's number counts its element's sites in the structure's order.", "Spin–orbit coupling is left out, which can move the gradients at and beside Hf. In our tests it moved some heavy elements' by next to nothing, and Bi's in Bi₂Se₃ by over half.", "The gradients are those of the magnetic state, whose order, uneven filling of the orbitals or slight distortion can give a site a gradient or an asymmetry that the structure's symmetry forbids. Where it makes a site's atoms differ, the largest is given. An NQR line leaves out the hyperfine field of that order, which would split it.", "The remaining notes are on the crystal's structure and ground state.", "r²SCAN can give a metal moments that are too large, or that the real one lacks, and can choose the wrong order."], "caution": "Some of these results are doubtful; see the notes after them.", "structure": {"cell": {"a": 10.341, "b": 5.367, "c": 5.487, "beta": 99.78}, "sites": [["Hf", "4i", 0.363, 0, 0.1505], ["Mn", "2a", 0, 0, 0], ["Ga", "4i", 0.1632, 0, 0.7297], ["Ga", "8j", 0.1196, 0.2629, 0.3341]], "relaxed_in": "r²SCAN", "starting_structure": "a calculated one from the Alexandria database"}, "values": {"sites": {"Hf": {"Vzz_1e21_V_per_m2": -11.6, "asymmetry": 0.47, "isotope": "177Hf", "quadrupole_coupling_size_MHz": 949, "highest_NQR_line_MHz": 199}, "Mn": {"Vzz_1e21_V_per_m2": 2.43, "asymmetry": 0.32, "isotope": "55Mn", "quadrupole_coupling_size_MHz": 19.4, "highest_NQR_line_MHz": 5.72}, "Ga1": {"Vzz_1e21_V_per_m2": -3.78, "asymmetry": 0.1, "Vzz_axis": "along b", "isotope": "69Ga", "quadrupole_coupling_size_MHz": 15.6, "highest_NQR_line_MHz": 7.82}, "Ga2": {"Vzz_1e21_V_per_m2": -5.68, "asymmetry": 0.6, "Vzz_axis": "at 29° to its shortest bond (to Mn)", "isotope": "69Ga", "quadrupole_coupling_size_MHz": 23.5, "highest_NQR_line_MHz": 12.4}}}, "ground_state": {"method": "r²SCAN", "program": "dft", "energy_above_hull_meV_per_atom": 90, "magnetic_order": "ferromagnetic"}, "notes_on_the_results": {"notes": ["By Löwdin's projections, Ga1's p orbital along the axis of Vzz holds 0.85 electrons, and the two across it 0.75 each on average; Ga2's p orbital along the axis of Vzz holds 0.85 electrons, and the two across it 0.70 each on average. These counts move charge from anions to cations, so they compare only between sites with like neighbours, and to about 0.03 electron. In our tests an imbalance of under 0.2 electron followed the gradient poorly.", "At Hf and Mn, a coarser mesh of k-points may change the gradient by up to a quarter, or by 0.04 × 10²¹ V/m² where it is small."]}, "run_times": {"this_property": ["r²SCAN single point with electric field gradients, 2 runs (9 atoms, spin-polarised): 71 s (1,296 k-points) and 4.2 min (2,880 k-points) on 16 vCPUs.", "r²SCAN single point (9 atoms, 800 k-points, spin-polarised): 2.1 min on 16 vCPUs (Intel Xeon).", "Together these used 2.0 vCPU-hours."]}}